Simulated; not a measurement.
{"formula": "HgCd3Te4", "space_group": "P-43m", "property": "Bader charges", "method": {"name": "r²SCAN+rVV10, with Bader's analysis of the density", "program": "our DFT code", "known_error": "In our tests on over 100 crystals, our DFT code's and VASP's mean charges of an element differed by 0.01 e in the median, and by about 0.3 e at most, in perchlorates, where our DFT code's match a calculation with all the electrons."}, "notes": ["A Bader charge is not an oxidation state: in a salt it's usually smaller, and in an alloy it also counts how the atoms share the space.", "Our own script averages the atoms' charges, and gives any maximum of the density on a bond between two like atoms of a non-metal or metalloid to those atoms.", "The values leave out spin–orbit coupling.", "The remaining notes are on the crystal's structure and ground state.", "The ground state's two gaps alone don't show whether spin–orbit coupling has inverted the bands.", "Without spin–orbit coupling, a narrow gap in r²SCAN+rVV10 of a compound of Sb, Te, Hg or Tl can be too wide as well as too narrow.", "With spin–orbit coupling a gap in r²SCAN+rVV10 is usually too narrow, unless the bands are inverted, so it needn't be nearer the real one than the gap without."], "values": {"mean_charges_e": {"Hg": 0.19, "Cd": 0.6, "Te": -0.5}, "mean_basin_volumes_Å3": {"Hg": 29.9, "Cd": 24.6, "Te": 43.3}}, "structure": {"cell": {"a": 6.519}, "sites": [["Hg", "1a", 0, 0, 0], ["Cd", "3c", 0, 0.5, 0.5], ["Te", "4e", 0.2506, 0.2506, 0.2506]], "relaxed_in": "r²SCAN+rVV10", "starting_structure": "an ordered model of a disordered alloy, made by putting other elements into a structure from the Materials Project or the Crystallography Open Database and relaxing it with the learned potential PET-OMat"}, "ground_state": {"method": "r²SCAN+rVV10", "program": "our DFT code", "energy_above_hull_meV_per_atom": 4, "magnetic_order": "none"}, "run_times": {"this_property": ["Our DFT code, r²SCAN+rVV10 single point with Bader charges (8 atoms, 128 k-points): 15 s on 4 vCPUs (AMD EPYC)."]}}